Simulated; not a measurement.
{"formula": "Tl2BaO2", "space_group": "R-3m", "property": "band gap under pressure", "method": {"name": "r²SCAN+rVV10, from cells of slightly less and more volume with the shape and atoms relaxed, at 0 K", "program": "dft", "known_error": "In our tests of r²SCAN on nine mostly stiff crystals without moments, the gap's dE/d ln V was on average 1.0 eV from the measured one and its dE/dP 7 meV per GPa, though a soft crystal's error per GPa can be many times that."}, "notes": ["Its molecules, chains or layers are only weakly bound to one another, so the modulus, and any slope per GPa, is rough.", "The slopes leave out spin–orbit coupling, which can change them.", "The remaining notes are on the crystal's structure and ground state.", "The gap in r²SCAN+rVV10 is typically 20 to 30% too narrow, by our tests."], "caution": "Some of these results are doubtful; see the notes after them.", "values": {"gap_slope_with_pressure_meV_per_GPa": -5.1, "gap_slope_with_log_volume_eV": 0.18, "least_direct_gap_slope_with_log_volume_eV": -0.44, "hydrostatic_bulk_modulus_GPa": 35.8}, "structure": {"cell": {"a": 3.747, "c": 27.433}, "sites": [["Tl", "6c", 0, 0, 0.2227], ["Ba", "3a", 0, 0, 0], ["O", "6c", 0, 0, 0.3905]], "relaxed_in": "r²SCAN+rVV10", "starting_structure": "a calculated one from the Alexandria database"}, "ground_state": {"method": "r²SCAN+rVV10", "program": "dft", "energy_above_hull_meV_per_atom": 28, "band_gap_eV": 1.92, "band_gap_with_spin_orbit_eV": 1.82, "magnetic_order": "none"}, "notes_on_the_results": {"notes": ["With 2% less and more volume (steps of 0.02 in ln V), and the shape and atoms relaxed, the pressure changes by +0.79 and −0.64 GPa, which is a bulk modulus of 35.8 GPa. Each 1% of volume changes a by 0.17% and c by 0.66%.", "The r²SCAN+rVV10 gap changes by −5 meV when squeezed and by +3 meV when stretched, so dE/d ln V is 0.18 eV and dE/dP is −5.1 meV per GPa.", "The least direct gap changes by +8 meV when squeezed and by −9 meV when stretched, so its dE/d ln V is −0.44 eV and its dE/dP is 12.3 meV per GPa.", "A slope of under 1 eV in the volume is within the method's error, so even its sign is unsure."]}, "run_times": {"this_property": ["r²SCAN+rVV10 relaxation in a fixed cell, 4 runs (5 atoms, 432 k-points): from 6 s (1 step) to 13 s (4 steps) on 16 vCPUs (Intel Xeon), summing to 34 s.", "r²SCAN+rVV10 relaxation in a fixed cell (5 atoms, 432 k-points, 3 steps): 15 s on 4 vCPUs (Intel Xeon).", "r²SCAN+rVV10 single point with band energies, 3 runs (5 atoms, 100 k-points, bands at 30 k-points): 7 to 8 s each on 4 vCPUs (Intel Xeon), summing to 23 s.", "Together these used 12 vCPU-minutes."]}}